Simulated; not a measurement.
{"formula": "Cd2CoBr6", "space_group": "P-31m", "property": "orbital make-up of the electronic states", "method": {"name": "r²SCAN+U+rVV10 (U = 2.3 eV on Co), with Löwdin's projections of the states", "program": "our DFT code", "known_error": "In our tests on eleven compounds of Cr to Ni, VASP's U, which acts on other orbitals than our DFT code's, gave the d states 1 to 9 points more of the valence edge, in one made the lowest empty state another band's, and moved the d states' centre up by up to 0.4 eV and the anion's p down by up to 0.6 in the five where those were compared, while another choice of orbitals often changes a share by 10 to 60% of itself."}, "notes": ["Our DFT code projects the states on free atoms' orbitals, made orthogonal by Löwdin's method, and our own script averages over energy, so counts and shares are approximate.", "A shell's centre is the mean energy of the middle 80% of its filled states, over all its element's atoms, and its marks are the means around their 10% and 90% points. Its count includes its share of the bonds, so a formally empty shell has one too.", "In our tests against measurement (in arXiv:1505.05245 and arXiv:2007.11150), r²SCAN put the d states of Zn and Cd 1.6 to 3.2 eV too high.", "Energies are from the valence-band top, and states are counted down to −12 eV, or −17 for Cd 4d and Br 4p. A shell may have gaps between its marks, so its centre is a mean and needn't be a level. Weight in a distant band can pull a mark far out, and the centre too.", "The U lowers the filled states of the shell that it acts on and raises the empty ones, so these figures depend on its size.", "The shares of the highest filled and the lowest empty state are means over any states that are degenerate with them. Those within 0.3 eV can differ, since a flatter band nearby can outweigh that state.", "The rest of the states lies in shells that aren't named, such as most elements' outer s, or in no orbital, as between the atoms. Most metals' empty p shells aren't projected on, so their neighbours' counts and shares take in part of that weight.", "These states are calculated without spin–orbit coupling, which would split Br 4p.", "The remaining notes are on the crystal's structure and ground state.", "In our tests on five chlorides and bromides, the gap in r²SCAN with a U was up to 1.5 eV too narrow.", "r²SCAN+U+rVV10 can choose the wrong magnetic order, or give one to a crystal that really has none."], "caution": "The crystal's structure or ground state is in some doubt; see the notes after the results.", "structure": {"cell": {"a": 6.776, "c": 6.232}, "sites": [["Cd", "2c", "1/3", "2/3", 0], ["Co", "1a", 0, 0, 0], ["Br", "6k", 0.3164, 0, 0.2432]], "relaxed_in": "r²SCAN+U+rVV10 (U = 2.3 eV on Co)", "starting_structure": "a calculated one, made by putting other elements into a structure from the Materials Project or the Crystallography Open Database and relaxing it with the learned potential PET-OMat"}, "values": {"filled_shells": {"Cd 4d": {"electrons_per_atom": 10.0, "centre_eV": -7.04, "lower_mark_eV": -7.2, "upper_mark_eV": -6.8}, "Co 3d": {"electrons_per_atom": 7.3, "centre_eV": -3.2, "lower_mark_eV": -4.7, "upper_mark_eV": -0.8}, "Br 4p": {"electrons_per_atom": 5.6, "centre_eV": -1.56, "lower_mark_eV": -3.5, "upper_mark_eV": -0.2}}, "shares_within_0.3_eV_of_the_valence_band_top_percent": {"Br 4p": 92, "Co 3d": 5, "Cd 4d": 3, "the rest": 1}, "shares_within_0.3_eV_of_the_conduction_band_bottom_percent": {"Co 3d": 93, "Br 4p": 3, "the rest": 4}, "shares_of_the_highest_filled_state_percent": {"Br 4p": 91, "Co 3d": 7, "Cd 4d": 2, "the rest": 1}, "shares_of_the_lowest_empty_state_percent": {"Co 3d": 86, "Br 4p": 1, "the rest": 13}}, "ground_state": {"method": "r²SCAN+U+rVV10", "program": "our DFT code", "energy_above_hull_meV_per_atom": 9, "magnetic_order": "antiferromagnetic"}, "notes_on_the_results": {"notes": ["The remaining notes are on the crystal's structure and ground state.", "The electrons with a U may settle in several states, and this is the lowest that a search found in this cell."]}, "run_times": {"this_property": ["Our DFT code, r²SCAN+U+rVV10 single point with density of states (18 atoms, 75 k-points, 500-point k-mesh for the density of states, spin-polarised): 21 s on 16 vCPUs (AMD EPYC)."]}}